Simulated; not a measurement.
{"formula": "V2PdC", "space_group": "R-3m", "property": "plasma frequency and Fermi velocity", "method": {"name": "r²SCAN", "program": "The DFT code and BoltzTraP2 26.3.1", "known_error": "In our tests on 28 metals, its plasma frequencies missed the measured ones by 13% in the median and were mostly too high, most of all in the magnets Fe and FeSn, at 1.7 and 2.6 times the measured."}, "notes": ["BoltzTraP2 interpolated the bands from 515 irreducible k-points. The sums over the Fermi surface are at 300 K, without spin–orbit coupling. The plasma frequency is Drude's, unscreened. All electrons are taken to have one mean free path λ, which isn't calculated. Correlations that make electrons heavier are left out."], "structure": {"cell": {"a": 2.878, "c": 19.679}, "sites": [["V", "6c", 0, 0, 0.2226], ["Pd", "3a", 0, 0, 0], ["C", "3b", 0, 0, 0.5]], "relaxed_in": "r²SCAN", "starting_structure": "a calculated one from the Alexandria database"}, "values": {"plasma_frequency_eV": 5.25, "rms_fermi_velocity_1e5_m_per_s": 4.29, "resistivity_times_mean_free_path_1e-16_ohm_m2": 8.01, "lowest_plasma_frequency_eV": 3.42, "highest_plasma_frequency_eV": 5.96, "resistivity_times_mean_free_path_along_best_axis_1e-16_ohm_m2": 6.28, "resistivity_times_mean_free_path_along_worst_axis_1e-16_ohm_m2": 17.8}, "ground_state": {"method": "r²SCAN", "program": "dft", "energy_above_hull_meV_per_atom": 28, "magnetic_order": "none"}, "notes_on_the_results": {"notes": ["The plasma frequency is 5.96 eV in the ab plane and 3.42 along c, with a root mean square of 5.25. On their own k-mesh, these sums have 0.67 states per eV and atom at the Fermi level.", "The resistivity times λ is 6.28 × 10⁻¹⁶ Ω m² in the ab plane and 17.8 along c, with a harmonic mean of 8.01."]}, "run_times": {"this_property": ["r²SCAN single point with band energies, 3 runs (4 atoms, 968 k-points): from 10 s (bands at 198 k-points) to 12 s (bands at 515 k-points) on 4 vCPUs (AMD EPYC), summing to 32 s.", "BoltzTraP2, band interpolation and Boltzmann transport, 2 runs (4 atoms, 5 bands): 5 s (515 irreducible k-points) and 6 s (198 irreducible k-points) on 4 vCPUs (Intel Xeon).", "Together these used 2.9 vCPU-minutes."]}}